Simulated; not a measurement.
{"formula": "Ca4Pt3Ag", "space_group": "Pmm2", "property": "electric field gradients and quadrupole couplings", "method": {"name": "r²SCAN", "program": "dft", "known_error": "These runs use's own PAW data, which differ from the ground state's."}, "notes": ["The gradients are for atoms at rest. Vzz is the tensor's principal value of largest size. A coupling is the size of eQVzz/h, for the isotope's tabulated quadrupole moment Q (Stone, IAEA, INDC(NDS)-0833, 2021). A site's number counts its element's sites in the structure's order.", "Spin–orbit coupling is left out, which can move the gradients at and beside Pt. In our tests it moved some heavy elements' by next to nothing, and Bi's in Bi₂Se₃ by over half."], "caution": "Some of these results are doubtful; see the notes after them.", "structure": {"cell": {"a": 3.959, "b": 4.418, "c": 10.767}, "sites": [["Ca", "1a", 0, 0, 0], ["Ca", "1b", 0, 0.5, 0.297], ["Ca", "1c", 0.5, 0, 0.5068], ["Ca", "1d", 0.5, 0.5, 0.7741], ["Pt", "1a", 0, 0, 0.725], ["Pt", "1b", 0, 0.5, 0.5672], ["Pt", "1c", 0.5, 0, 0.2215], ["Ag", "1d", 0.5, 0.5, 0.0706]], "relaxed_in": "r²SCAN", "starting_structure": "a guess, made by putting other elements into a known structure and scaling its cell"}, "values": {"sites": {"Ca1": {"Vzz_1e21_V_per_m2": -1.94, "asymmetry": 0.38, "isotope": "43Ca", "quadrupole_coupling_size_MHz": 1.91, "highest_NQR_line_MHz": 0.403}, "Ca2": {"Vzz_1e21_V_per_m2": -0.32, "asymmetry": 0.09, "isotope": "43Ca", "quadrupole_coupling_size_MHz": 0.312, "highest_NQR_line_MHz": 0.067}, "Ca3": {"Vzz_1e21_V_per_m2": -0.96, "asymmetry": 0.18, "isotope": "43Ca", "quadrupole_coupling_size_MHz": 0.948, "highest_NQR_line_MHz": 0.202}, "Ca4": {"Vzz_1e21_V_per_m2": -1.45, "asymmetry": 0.92, "isotope": "43Ca", "quadrupole_coupling_size_MHz": 1.43, "highest_NQR_line_MHz": 0.279}, "Pt1": {"Vzz_1e21_V_per_m2": 15.2, "asymmetry": 0.3, "Vzz_axis": "along a"}, "Pt2": {"Vzz_1e21_V_per_m2": 16.4, "asymmetry": 0.64, "Vzz_axis": "along a"}, "Pt3": {"Vzz_1e21_V_per_m2": 8.29, "asymmetry": 0.84, "Vzz_axis": "along a"}, "Ag": {"Vzz_1e21_V_per_m2": 7.48, "asymmetry": 0.56}}}, "ground_state": {"method": "r²SCAN", "program": "dft", "energy_above_hull_meV_per_atom": 22, "magnetic_order": "none"}, "notes_on_the_results": {"notes": ["By Löwdin's projections in the DFT code, Pt1's d orbitals hold 9.24 electrons, and dxy + dx²−y² − (dxz + dyz)/2 − dz² is −0.05, with z along the axis of Vzz; Pt2's d orbitals hold 9.25 electrons, and dxy + dx²−y² − (dxz + dyz)/2 − dz² is −0.04, with z along the axis of Vzz; Pt3's d orbitals hold 9.31 electrons, and dxy + dx²−y² − (dxz + dyz)/2 − dz² is −0.03, with z along the axis of Vzz. These counts move charge from anions to cations, so they compare only between sites with like neighbours, and to about 0.03 electron. A positive imbalance makes Vzz more positive, but uneven p orbitals, which aren't counted, often outweigh it.", "The gradient at Pt1, Pt2 and Pt3 is what is left of large parts that cancel.", "At Ca1, Ca2, Ca3, Ca4 and Ag, a coarser mesh of k-points may change the gradient by up to a quarter, or by 0.04 × 10²¹ V/m² where it is small.", "We haven't compared a gradient at Pt1, Pt2 and Pt3 with measurement, so the known error doesn't cover it.", "Where the asymmetry is near 1, Vzz's sign and axis say little."]}, "run_times": {"this_property": ["r²SCAN single point with electric field gradients (8 atoms, 2,100 k-points): 3.4 min on 4 vCPUs (Intel Xeon).", "r²SCAN single point with electric field gradients on a coarser k-mesh as a check (8 atoms, 1,040 k-points): 2.0 min on 4 vCPUs (Intel Xeon).", "r²SCAN single point (8 atoms, 486 k-points): 83 s on 4 vCPUs (Intel Xeon).", "Together these used 27 vCPU-minutes."]}}